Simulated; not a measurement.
{"formula": "Sr3CaCu4O8", "space_group": "Pmmm", "property": "phonon spectrum", "method": {"name": "harmonic phonons by finite displacements in r²SCAN", "program": "Our DFT code for the forces and phonopy 4.13 for the interpolation, with our own scripts for the force constants and sums", "known_error": "In our tests of r²SCAN, 11 of 136 crystals with a measured structure had an imaginary mode, and in 7 crystals whose lowest mode was at 20i to 73i cm⁻¹, VASP's lay within 9 cm⁻¹ of it."}, "notes": ["The force constants are from frozen waves at 18 distinct wavevectors, on a superlattice that is at least 13 Å across.", "The k-mesh stands for a supercell 41 Å across, and not the 48 or more that we aim at in a metal, to keep within our limits on one calculation's memory and time.", "The zone's boundary is listed only where a wave doubles the cell.", "The dispersion's lines are in the reciprocal axes of the conventional cell, and run from Γ up to the wave that doubles the primitive cell. A point with * is interpolated, which is least sure for the lowest branches, and can make a real mode imaginary. Without the LO–TO splitting, its longitudinal modes may be too low at ζ = 0, and any interpolated point is less sure.", "A negative frequency is an imaginary one.", "Wavevectors q are in the reciprocal axes of the conventional cell.", "The remaining notes are on the crystal's structure and ground state.", "r²SCAN can choose the wrong magnetic order, or give one to a crystal that really has none."], "caution": "Some of these results are doubtful; see the notes after them.", "structure": {"cell": {"a": 3.372, "b": 3.901, "c": 15.558}, "sites": [["Sr", "1a", 0, 0, 0], ["Sr", "2q", 0, 0, 0.2527], ["Ca", "1c", 0, 0, 0.5], ["Cu", "2t", 0.5, 0.5, 0.1262], ["Cu", "2t", 0.5, 0.5, 0.3777], ["O", "1f", 0.5, 0.5, 0], ["O", "1h", 0.5, 0.5, 0.5], ["O", "2s", 0.5, 0, 0.1266], ["O", "2s", 0.5, 0, 0.3818], ["O", "2t", 0.5, 0.5, 0.2524]], "relaxed_in": "r²SCAN", "starting_structure": "a calculated one from the Materials Project"}, "values": {"has_imaginary_modes": true, "most_imaginary_frequency_cm-1": -77, "most_imaginary_at": "Γ", "highest_frequency_cm-1": 612, "optical_frequencies_at_gamma_cm-1": [-77, 58, 70, 88, 94, 105, 134, 135, 137, 144, 151, 153, 158, 183, 183, 186, 187, 189, 202, 205, 208, 218, 222, 246, 255, 256, 266, 276, 282, 295, 340, 344, 345, 350, 399, 404, 426, 462, 505, 507, 516, 516, 517, 532, 601], "frequencies_at_zone_boundary_cm-1": {"q = (0, 0, 1/2)": [-77, 28, 36, 47, 50, 73, 76, 85, 98, 116, 128, 140, 147, 155, 158, 175, 183, 185, 186, 187, 189, 197, 203, 206, 218, 225, 254, 255, 255, 256, 276, 282, 295, 344, 345, 350, 370, 375, 414, 424, 477, 498, 507, 510, 520, 521, 531, 604], "q = (0, 1/2, 0)": [38, 95, 110, 113, 124, 126, 130, 144, 150, 155, 159, 160, 171, 176, 177, 181, 182, 183, 186, 187, 204, 215, 224, 249, 251, 261, 262, 265, 269, 275, 278, 291, 298, 310, 312, 330, 366, 389, 408, 424, 460, 467, 468, 483, 502, 528, 546, 602], "q = (0, 1/2, 1/2)": [39, 98, 104, 117, 123, 125, 133, 142, 150, 155, 160, 161, 170, 173, 177, 181, 182, 182, 185, 187, 215, 219, 224, 230, 250, 265, 265, 266, 268, 278, 280, 295, 302, 308, 314, 316, 368, 387, 430, 433, 446, 449, 474, 483, 523, 534, 538, 603], "q = (1/2, 0, 1/2)": [96, 101, 109, 118, 127, 132, 133, 135, 141, 143, 144, 144, 150, 155, 174, 177, 177, 179, 194, 200, 227, 232, 251, 258, 274, 290, 302, 304, 305, 331, 352, 357, 360, 360, 365, 366, 367, 370, 383, 395, 459, 482, 499, 501, 504, 516, 526, 587], "q = (1/2, 0, 0)": [96, 100, 110, 120, 123, 128, 132, 134, 134, 138, 144, 152, 161, 162, 171, 173, 174, 185, 195, 200, 232, 232, 232, 260, 281, 291, 302, 304, 305, 327, 352, 358, 362, 364, 364, 366, 367, 370, 377, 397, 445, 496, 496, 498, 509, 510, 527, 587], "q = (1/2, 1/2, 0)": [98, 120, 127, 129, 135, 139, 139, 147, 165, 167, 180, 181, 183, 184, 184, 191, 191, 215, 224, 231, 245, 249, 255, 263, 277, 280, 287, 289, 296, 297, 298, 299, 301, 306, 331, 349, 357, 360, 382, 400, 400, 407, 414, 452, 492, 516, 534, 594], "q = (1/2, 1/2, 1/2)": [103, 108, 131, 134, 135, 140, 142, 149, 153, 174, 179, 179, 184, 185, 190, 191, 195, 198, 215, 233, 249, 258, 268, 269, 273, 274, 281, 284, 286, 288, 298, 306, 315, 321, 324, 328, 359, 378, 379, 389, 412, 414, 419, 438, 509, 522, 526, 594]}, "dispersion_cm-1": {"(ζ, 0, 0)": {"ζ = 0": [-77, 0, 0, 0, 58, 70, 88, 94, 105, 134, 135, 137, 144, 151, 153, 158, 183, 183, 186, 187, 189, 202, 205, 208, 218, 222, 246, 255, 256, 266, 276, 282, 295, 340, 344, 345, 350, 399, 404, 426, 462, 505, 507, 515, 516, 517, 532, 601], "ζ = 1/4": [71, 72, 99, 102, 107, 109, 110, 123, 134, 149, 155, 156, 169, 171, 171, 175, 176, 178, 179, 186, 200, 203, 220, 221, 262, 263, 267, 282, 283, 299, 314, 321, 349, 355, 356, 360, 374, 392, 395, 400, 453, 501, 502, 504, 512, 514, 529, 593], "ζ = 1/2": [96, 100, 110, 120, 123, 128, 132, 134, 134, 138, 144, 152, 161, 162, 171, 173, 174, 185, 195, 200, 232, 232, 232, 260, 281, 291, 302, 304, 305, 327, 352, 358, 362, 364, 364, 366, 367, 370, 377, 397, 445, 496, 496, 498, 509, 510, 527, 587]}, "(0, ζ, 0)": {"ζ = 0": [-77, 0, 0, 0, 58, 70, 88, 94, 105, 134, 135, 137, 144, 151, 153, 158, 183, 183, 186, 187, 189, 202, 205, 208, 218, 222, 246, 255, 256, 266, 276, 282, 295, 340, 344, 345, 350, 399, 404, 426, 462, 505, 507, 515, 516, 517, 532, 601], "ζ = 1/4": [-47, 61, 87, 90, 92, 102, 108, 115, 137, 143, 149, 155, 158, 158, 158, 171, 174, 196, 202, 205, 210, 220, 224, 225, 230, 236, 244, 249, 253, 266, 267, 278, 298, 305, 309, 334, 383, 401, 402, 422, 441, 448, 465, 515, 528, 546, 557, 611], "ζ = 1/2": [38, 95, 110, 113, 124, 126, 130, 144, 150, 155, 159, 160, 171, 176, 177, 181, 182, 183, 186, 187, 204, 215, 224, 249, 251, 261, 262, 265, 269, 275, 278, 291, 298, 310, 312, 330, 366, 389, 408, 424, 460, 467, 468, 483, 502, 528, 546, 602]}, "(0, 0, ζ)": {"ζ = 0": [-77, 0, 0, 0, 58, 70, 88, 94, 105, 134, 135, 137, 144, 151, 153, 158, 183, 183, 186, 187, 189, 202, 205, 208, 218, 222, 246, 255, 256, 266, 276, 282, 295, 340, 344, 345, 350, 399, 404, 426, 462, 505, 507, 515, 516, 517, 532, 601], "ζ = 1/4*": [-77, 16, 25, 38, 48, 71, 78, 102, 108, 109, 131, 138, 149, 154, 158, 163, 183, 185, 186, 187, 189, 201, 203, 207, 218, 224, 249, 255, 255, 263, 276, 282, 295, 344, 345, 350, 351, 390, 410, 425, 469, 503, 506, 512, 518, 519, 531, 603], "ζ = 1/2": [-77, 28, 36, 47, 50, 73, 76, 85, 98, 116, 128, 140, 147, 155, 158, 175, 183, 185, 186, 187, 189, 197, 203, 206, 218, 225, 254, 255, 255, 256, 276, 282, 295, 344, 345, 350, 370, 375, 414, 424, 477, 498, 507, 510, 520, 521, 531, 604]}}, "density_of_states": {"bin_width_cm-1": 40, "percent_of_modes": [0, 1, 8, 14, 16, 9, 11, 10, 6, 6, 6, 3, 3, 5, 1, 1], "percent_imaginary": 0.2}, "mean_frequency_cm-1": null, "zero_point_energy_meV_per_atom": null, "vibrational_entropy_J_per_K_mol_atoms": null, "isochoric_heat_capacity_J_per_K_mol_atoms": null}, "ground_state": {"method": "r²SCAN", "program": "our DFT code", "energy_above_hull_meV_per_atom": 17, "magnetic_order": "antiferromagnetic"}, "notes_on_the_results": {"notes": ["With so small a gap the electrons are smeared by 0.15 eV, as a metal's are, which can put some of them across it.", "The band gap in r²SCAN is too small for Born charges, so the LO–TO splitting is left out near Γ, and the top of each band of modes may be too low. So may the highest frequency, and any gap between the bands may be too wide or not be real.", "There are imaginary modes at 4 of the 18 wavevectors that were calculated. The lowest calculated mode is 77i cm⁻¹ at Γ. It has 95% of its kinetic energy on O, and moves the atoms mostly along a. O moves furthest. So the crystal would distort at 0 K, unless zero-point motion prevents it. Heat can make such a structure stable, which harmonic phonons can't show.", "The sums over the modes don't count as values, since they need every mode to be real. With every imaginary mode, which is 0.2% of all, taken as a real one of the same size, the sums over the zone give a mean frequency of 271 cm⁻¹, a zero-point energy of 50.4 meV per atom, and at 298 K an entropy of 23.5 and a heat capacity of 21.2 J/(K·mol of atoms). The lowest gap in the spectrum runs from 557 to 587 cm⁻¹.", "The forces are those of its calculated antiferromagnetic order at 0 K.", "The remaining notes are on the crystal's structure and ground state.", "Without a U, the gap in r²SCAN of a compound with moments on an open d shell can be several times too narrow."]}, "run_times": {"this_property": ["Our DFT code, r²SCAN single point, 167 runs (spin-polarised): from 47 s (32 atoms, 128 k-points) to 14 min (128 atoms, 32 k-points) on 16 vCPUs (Intel Xeon), summing to 13 h.", "phonopy, phonon spectrum and thermal properties from given force constants (16 atoms): 2 s on 4 vCPUs (AMD EPYC).", "phonopy, phonon density of states from given force constants (16 atoms): 2 s on 4 vCPUs (AMD EPYC).", "phonopy, phonon dispersion from given force constants (16 atoms): 2 s on 4 vCPUs (AMD EPYC).", "Together these used 215 vCPU-hours."]}}